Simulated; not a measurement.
{"formula": "KV(SO4)2", "space_group": "C2/m", "property": "magnetic ordering temperature, exchange couplings and magnons", "method": {"name": "r²SCAN+U (U = 1 eV on V) fit to collinear orders' energies, with a classical Monte Carlo", "program": "The DFT code and UppASD 6.0.2", "known_error": "On oxides and fluorides with a U it was mostly too low, and came within a quarter of the measured ordering temperature for 7 of 9 in our first test but only 1 of 11 in a second, where it gave 0.1 to 2 times the measured one, and it was far too high for a ferromagnetic iodide."}, "notes": ["These values belong to the calculated collinear order, which may well not be the real one, and another order would have others.", "The couplings are from the energies of collinear orders, with the relaxed crystal held. 10 runs were made, in cells of up to 24 atoms. The k-meshes have 30 to 45 points.", "The model leaves out anisotropy, which can hold a collinear order against a small gain.", "The Curie–Weiss temperature is much rougher than an ordering temperature, and can have the wrong sign where couplings compete.", "A coupling's neighbours are the number of such pairs that an atom of its first site has, on average.", "With the same couplings, quantum spins S would have mean-field and Curie–Weiss temperatures (S + 1)/S times as large as these classical ones.", "With a U the couplings and magnons may still be too strong. Classical spins order too low, which can hide that in the temperature.", "The remaining notes are on the crystal's structure and ground state.", "In our tests on oxides, the gap in r²SCAN with a U missed measured ones by 0.5 eV on average, and was about as often too wide as too narrow.", "r²SCAN+U can choose the wrong magnetic order, or give one to a crystal that really has none."], "caution": "Some of these results are doubtful; see the notes after them.", "structure": {"cell": {"a": 8.212, "b": 5.167, "c": 7.846, "beta": 94.23}, "sites": [["K", "2a", 0, 0, 0], ["V", "2c", 0, 0, 0.5], ["S", "4i", 0.3711, 0, 0.7011], ["O", "4i", 0.2421, 0, 0.5611], ["O", "4i", 0.3128, 0, 0.8705], ["O", "8j", 0.0225, 0.2673, 0.3186]], "relaxed_in": "r²SCAN+U (U = 1 eV on V)", "starting_structure": "a calculated one from the Materials Cloud three-dimensional crystals database, as copied in the data set Massive Atomic Diversity"}, "values": {"neel_temperature_K": null, "mean_field_temperature_K": 1.8, "curie_weiss_temperature_K": -1.4, "model_keeps_the_order": false, "magnon_bandwidth_meV": null, "mean_spins_with_what_they_induce_μB": {"V": 2.0}, "chief_couplings": [{"pair": "V–V", "distance_Å": 4.85, "neighbours": 4, "spins": "half opposed", "J_meV": 0.03}, {"pair": "V–V", "distance_Å": 5.17, "neighbours": 2, "spins": "opposed", "J_meV": -0.24}, {"pair": "V–V", "distance_Å": 7.85, "neighbours": 2, "spins": "opposed", "J_meV": 0.0}, {"pair": "V–V", "distance_Å": 8.96, "neighbours": 4, "spins": "half opposed", "J_meV": 0.0}, {"pair": "V–V", "distance_Å": 9.39, "neighbours": 4, "spins": "parallel", "J_meV": 0.0}]}, "ground_state": {"method": "r²SCAN+U", "program": "dft", "energy_above_hull_meV_per_atom": 0, "magnetic_order": "antiferromagnetic", "kind_of_order_is_decided_in_this_method": false}, "notes_on_the_results": {"notes": ["They are fitted to E = −Σ J e·e over pairs of unit vectors, so a positive J favours parallel spins. There are 5 couplings, out to 9.4 Å, which take in those of longer bonds. The fit has no separate term for 2 bonds within that reach. They have as many terms as there are energies, so nothing tests the fit.", "All of one atom's couplings add up to: V +0.48 meV. In such a sum each counts as positive where it favours this order. In the model, parallel spins lie 0.42 meV per spin above this order, with the structure held.", "Cooled in UppASD, the model ends in a spiral or canted state, under 0.01 meV per spin below this order. That gain is 0.6% of the cooled state's energy. In that state the V–V pairs at 4.85 Å that are opposed in this order have a mean cosine of 0.00, and the V–V pairs at 4.85 Å that are parallel in this order have a mean cosine of +0.14.", "In a classical Monte Carlo (UppASD) the cooled state orders at 0.11 K, against 1.8 K in mean field. Since that state isn't the collinear order that was calculated, only the mean-field figure, which is nearly the same for both, is given as a value. In two directions or three the order has next to no stiffness against a slow twist, since its couplings are weak there, or cancel. The Monte Carlo's figure then rests on what little holds the order together, and on the shape of the sample that was simulated, so it isn't given as a value. Whether and where the real crystal orders would also depend on quantum fluctuations and on the anisotropy, which is left out.", "The remaining notes are on the crystal's structure and ground state.", "The magnetic order is undecided, since the lowest states are too close to rank with confidence.", "The gap depends on the order: in r²SCAN+U and on the same k-points, another state, with a net moment of 2.0 μB per formula unit, has a gap that is 0.38 eV narrower."]}, "run_times": {"this_property": ["r²SCAN+U single point, 6 runs (24 atoms, spin-polarised): from 11 s to 19 s (both of those: 32 k-points) on 16 vCPUs, summing to 84 s.", "r²SCAN+U single point, 4 runs (24 atoms, spin-polarised): from 24 s (30 k-points) to 28 s (32 k-points) on 4 vCPUs (AMD EPYC), summing to 1.8 min.", "UppASD, classical Heisenberg Monte Carlo temperature scan with the model's ground state and spin waves (2 spins and 16 couplings per cell, supercells of some thousands of spins): 28 s on 16 vCPUs (Intel Xeon).", "Together these used 37 vCPU-minutes."]}}